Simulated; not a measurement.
{"formula": "KCeSiS4", "space_group": "P2_1/m", "property": "lattice thermal conductivity", "of": {"temperature_K": 600}, "method": {"name": "the phonons' Boltzmann equation by relaxation times, with three-phonon and isotope scattering but none by spins, and wave-like tunnelling between branches, on forces from r²SCAN+rVV10", "program": "The DFT code and phono3py 4.13, with our own scripts for the force constants", "known_error": "In our tests near 300 K, some in PBEsol, crystals that were too anharmonic for this method or had imaginary modes came out at 0.3 to 4 times the measured value."}, "notes": ["The forces are those of the ferromagnetic state that was calculated, at 0 K. Heat that the spins carry is left out, and so is their scattering of phonons. That scattering would lower the lattice's part, above all where the spins are disordered. In our test at 300 K, MnF₂, MnO and MnTe, and NiO and Fe₂O₃ with a U, came out at 0.7 to 1.4 times their measured conductivities, but Cr₂O₃ at 3.4 times.", "An element's sites are numbered in the order in which the structure lists them.", "The remaining notes are on the crystal's structure and ground state.", "r²SCAN leaves the 4f electron of trivalent Ce at the Fermi level, which can make an insulator a metal. A partly filled 4f shell has several states in r²SCAN, and a calculation can end in one that is up to 0.1 eV per atom above the lowest.", "r²SCAN+rVV10 can choose the wrong magnetic order, or give one to a crystal that really has none."], "caution": "Some of these results are doubtful; see the notes after them.", "values": {"conductivity_W_per_m_K": null}, "structure": {"cell": {"a": 6.53, "b": 6.539, "c": 8.581, "beta": 107.59}, "sites": [["K", "2e", 0.2251, 0.25, 0.4336], ["Ce", "2e", 0.2651, 0.25, 0.9468], ["Si", "2e", 0.7112, 0.25, 0.8116], ["S", "2e", 0.8952, 0.25, 0.064], ["S", "2e", 0.9071, 0.25, 0.6575], ["S", "4f", 0.501, 0.0029, 0.2288]], "relaxed_in": "r²SCAN+rVV10", "starting_structure": "a measured one from the Crystallography Open Database"}, "ground_state": {"method": "r²SCAN+rVV10", "program": "dft", "energy_above_hull_meV_per_atom": 0, "magnetic_order": "ferromagnetic", "kind_of_order_is_decided_in_this_method": false}, "notes_on_the_results": {"notes": ["The conductivity isn't settled, since the fitted force constants give imaginary phonons, among them one of 52i cm⁻¹ at Γ, moving the atoms mostly along b, with 70% of its kinetic energy on S (56% on S1 and 12% on S3) and 27% on Ce, so the crystal is probably unstable at 0 K in this method.", "With the imaginary modes simply left out, phono3py gives 0.47 W/(m K) at 600 K, as a mean over directions, with principal values from 0.35 to 0.57. That is by relaxation times and tunnelling, and without four-phonon scattering. It may be far off, and counts as no value. In our test in DFT, five real crystals with modes of up to 110i cm⁻¹ came out at 0.3 to 1.9 times their measured conductivities.", "Its stability wasn't tested further by a spectrum from frozen waves.", "The remaining notes are on the crystal's structure and ground state.", "The magnetic order is undecided, since the lowest states are too close to rank with confidence.", "Beside the open 4f shell of trivalent Ce, the gap in r²SCAN+rVV10 usually opens at the 4f levels, and one of this size was typically a third of HSE06's in our tests."]}, "run_times": {"this_property": ["Drawing of randomly displaced supercells: 2 s on 4 vCPUs (AMD EPYC).", "r²SCAN+rVV10 single point, 104 runs (spin-polarised): from 35 s (42 atoms, 2×2×2 k-mesh) to 3.5 min (70 atoms, 2×2×2 k-mesh) on 16 vCPUs (AMD EPYC), summing to 2.7 h.", "PBEsol+U single point, 4 runs (14 atoms, spin-polarised): from 11 s (18 k-points, light settings) to 47 s (30 k-points) on 4 vCPUs (AMD EPYC), summing to 1.7 min.", "PBEsol+U single point (14 atoms, 120 k-points, spin-polarised): 22 s on 16 vCPUs (AMD EPYC).", "PBEsol+U search for the lowest filling of the orbitals, 2 runs (14 atoms, 12 k-points, spin-polarised, light settings): 8 to 16 s each on 4 vCPUs (AMD EPYC).", "PBEsol+U relaxation (14 atoms, 30 k-points, spin-polarised, 7 steps): 46 s on 16 vCPUs (AMD EPYC).", "PBEsol+U single point with band energies, 2 runs (14 atoms, 120 k-points, spin-polarised): 26 s (bands at 26 k-points) and 31 s (bands at 76 k-points) on 16 vCPUs (AMD EPYC).", "PBEsol+U DFPT permittivity and Born charges with their ground state (14 atoms, 48 k-points, 192-point k-mesh for the field's response in a reduced basis, 480-point k-mesh for the sum of the electric susceptibility, spin-polarised): 4.0 min on 16 vCPUs (AMD EPYC).", "phono3py, harmonic phonons, after a fit of force constants to given forces (14 atoms, 567 q-points): 86 s on 16 vCPUs (AMD EPYC).", "phono3py, phonon Boltzmann transport by relaxation times with three-phonon scattering, after a fit of force constants to given forces (14 atoms, 567 q-points): 3.9 min on 16 vCPUs (AMD EPYC).", "Together these used 47 vCPU-hours."]}}